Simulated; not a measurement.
{"property": "formation energy and charge levels of a defect in a 2D semiconductor or insulator", "host": "monolayer HfS₂ (1T)", "formula": "HfS2", "defect": "a vacancy on a site of Hf", "symbol": "v_Hf", "series": ["Atoms on a site of Hf, in monolayer HfS₂, with what is put in changing", "Monolayers with a vacancy on the site of a cation, with the host changing"], "method": "Plane-wave PAW DFT in our DFT code, on a free-standing monolayer that repeats only in its plane, with no symmetry and no vibrations. r²SCAN+rVV10 made 88 rough relaxations in a cell of 36 sites at one k-point, from different sites, remade bonds, random moves and net spins, and from the lowest neutral shapes among 120 relaxations in the learned potential PET-MAD and in another. r²SCAN+rVV10 relaxed the lowest few at each charge in the main cell of 108 sites at Γ, and HSE06, which has no dispersion here, relaxed the lowest few of those, and each charge's shape at the next. r²SCAN+rVV10 also tried HSE06's lowest. rev-vdW-DF2 relaxed only r²SCAN+rVV10's lowest, or failing that HSE06's. Each of these three functionals has its own lattice, which is held. Forces were brought under 0.025 eV/Å. The charges from −2 to +2 were tried. The screened hybrid is a single point on HSE06's structure. It is r²SCAN with a share of exact exchange that follows the sheet's calculated screening, from 10% at short range to 100% at long range. Spin–orbit coupling is only in the values that name it, which are single points with any moment along the normal. Each listed charge's lowest state in the main cell was tested by our DFT code's search for lower electronic states. A charged cell is corrected to a lone defect by our own form of the dielectric-slab correction (after Komsa and others, Phys. Rev. X 4, 031044), with r²SCAN+rVV10's static polarisabilities and the far atoms' potentials.", "lab_check_and_known_error": "This kind missed its lab check for levels, sites and ionisation energies, and passed it for the type of doping. The levels were measured by tunnelling in Mo and W dichalcogenides on substrates, while these sheets are free, and are themselves uncertain by 0.1 to 0.35 eV. With spin–orbit shifts added, HSE06's one-electron levels missed 21 measured depths by 0.30 eV on average (14% of the gap, against a mark of 10%), mostly by being shallower, and ordered 87% of clearly different pairs rightly. Its charge transition levels missed 12 by 0.29 eV (15%), the screened hybrid's by 0.27 (14%), and both ordered only 55% rightly. HSE06 had the measured type of doping in 24 of 26 cases, and the site, shape or spin in 10 of 14, some of them measured on thicker crystals, and two hosts' ionisation energies missed by 3% on average. Before doubtful measurements were set aside those were 25 of 29, 10 of 15 and, for three hosts, 6%. No formation energy was checked against a measurement. In r²SCAN+rVV10, and mostly in Mo and W dichalcogenides, a cell about twice as large moved formation energies and levels by 0.02 eV on average (under 1% of the mean energy or gap), though a shallow carrier's can move by 0.2. In that functional VASP repeated 49 formation energies to 0.02 eV on average (0.7% of their mean size), and 99 levels to under 0.01 eV (0.3% of the gap). In 59 cases from across this kind, a search with three times the starts found an HSE06 state that was over 0.1 eV lower (4% of a typical gap) at 10 of 195 charges, by up to 0.85 eV, though at none in a Mo or W dichalcogenide.", "definitions": "A defect counts as named while its guests stay near their sites and no other atom leaves its own by most of a bond. Other defects of the same atoms, such as swaps, weren't searched in full. Charge transition levels are thermodynamic, between the lowest shapes and spins found at each charge, and include the weakly screened energy of charging a sheet in vacuum. Of the band gaps, only the screened hybrid's and G₀W₀'s have that energy too, so a level just beyond another method's edge (a negative depth) can be inside a free sheet's gap. The screened hybrid's depths can be a few tenths of an eV too large, as its gap is mostly wider than G₀W₀'s and lacks spin–orbit coupling. A substrate or a dielectric would narrow the gap, and make donors and acceptors shallower. A carrier spreads over the cell if its mean weight on the outer half of the atoms is over 60% of that on all. A charge that is only such a carrier isn't counted, and a method that doesn't hold a charge has no value for its levels. A defect that is positive at mid-gap acts as a donor, and one that is negative as an acceptor, while a neutral one may still be a deep trap. There two charges are given where a level lies within 0.1 eV, and a neutral defect's spread carrier counts as given up. The screening length is 2π times the in-plane polarisability. One-electron levels are Kohn–Sham eigenvalues above that method's valence band, aligned by the far atoms with no charge correction. They're among the ten bands on either side of the last filled one, less those that spread over the cell. Without spin or spin–orbit coupling each holds two electrons. HSE06's solid reservoirs have r²SCAN+rVV10's cells, which are scaled to its own minimum unless they hold layers, chains or molecules. In a limit that is rich in one of the host's elements, the monolayer sets the other's, and no further compound is considered. A method in which the monolayer is unstable against its elements has no such limits. Heights count from the bent sheet, and nearest atoms are in Å from the defect's middle, with z along the normal. Moments are Hirshfeld's. A small v is a vacancy.", "notes": ["v_Hf(+1) bends or strains the whole cell, so its energy depends on the cell's size."], "host_values": {"lattice_constants_Å": {"HSE06": [3.649], "r²SCAN+rVV10": [3.633], "rev-vdW-DF2": [3.629]}, "bonds_in_HSE06_Å": {"Hf–S": [2.55]}, "band_gap_eV": {"HSE06": 2.18, "screened hybrid": 3.05, "r²SCAN+rVV10": 1.63, "rev-vdW-DF2": 1.22, "r²SCAN+rVV10 with spin–orbit coupling": 1.56, "G₀W₀ from r²SCAN, on HSE06's structure": 3.04}, "valence_band_from_the_vacuum_eV": {"HSE06": -7.06, "screened hybrid": -7.5, "r²SCAN+rVV10": -6.71, "rev-vdW-DF2": -6.52, "r²SCAN+rVV10 with spin–orbit coupling": -6.64}, "static_screening_length_in_r²SCAN+rVV10_Å": 101.8, "carriers_trapped_by_the_perfect_sheet": {"about": "In the same cells and methods, the sheet with no defect was searched for a pair of holes or of electrons that traps itself, from joined atoms and broken bonds, and in HSE06 for a single carrier, from a few distortions. A positive depth means that they are lower trapped than in the band, and a negative one that the state is metastable. No barrier to trapping was calculated, and none of this was checked against a measurement.", "states": [{"carriers": "two holes", "structure_in_HSE06": "Of the host's atoms, these have drawn together: S–S from 3.65 to 2.09 Å. Of the host's atoms, these have drawn apart: Hf–S from 2.55 to 3.66 Å (×2). The sheet bends by 0.2 Å across the cell.", "transition": "(+2/0)", "above_the_valence_band_eV": {"HSE06": -0.27, "screened hybrid": 0.06, "r²SCAN+rVV10": -0.7}}]}, "formation_energy_eV_per_formula_unit": {"HSE06": -5.32, "r²SCAN+rVV10": -5.21, "rev-vdW-DF2": -4.72}}, "formation_energy_when_neutral_eV": {"caution": "Some of these results are doubtful; see the notes after them.", "from hcp Hf": {"HSE06": 7.78, "r²SCAN+rVV10": 7.92, "rev-vdW-DF2": 7.17}, "Hf-rich": {"HSE06": 7.78, "r²SCAN+rVV10": 7.92, "rev-vdW-DF2": 7.17}, "S-rich": {"HSE06": 2.46, "r²SCAN+rVV10": 2.71, "rev-vdW-DF2": 2.45}, "notes_on_the_results": {"caution": ["The defect bends or strains the whole cell, so its energies depend on the cell's size, and a substrate would change them."]}}, "charge_with_the_Fermi_level_at_mid_gap": {"HSE06": "0", "screened hybrid": "0", "r²SCAN+rVV10": "0", "rev-vdW-DF2": "0"}, "charges_stable_within_the_gap": {"HSE06": [2, 0, -2], "screened hybrid": [2, 0, -2]}, "charge_transition_levels": [{"transition": "(+2/+1)", "caution": "Some of these results are doubtful; see the notes after them.", "from_the_vacuum_eV": {"HSE06": -6.49, "screened hybrid": -6.65, "r²SCAN+rVV10": -6.75, "rev-vdW-DF2": -6.77, "r²SCAN+rVV10 with spin–orbit coupling": -6.75}, "above_the_valence_band_eV": {"HSE06": 0.57, "screened hybrid": 0.85, "r²SCAN+rVV10": -0.04, "rev-vdW-DF2": -0.25, "r²SCAN+rVV10 with spin–orbit coupling": -0.11}, "below_the_conduction_band_eV": {"HSE06": 1.61, "screened hybrid": 2.21, "r²SCAN+rVV10": 1.67, "rev-vdW-DF2": 1.47, "r²SCAN+rVV10 with spin–orbit coupling": 1.67}, "notes_on_the_results": {"caution": ["At the charge +2 the same atoms were 0.2 eV lower as another defect, in r²SCAN+rVV10's rough search, which isn't counted. In HSE06 the charge +1 is never the lowest (negative U)."]}}, {"transition": "(+1/0)", "from_the_vacuum_eV": {"HSE06": -7.05, "screened hybrid": -7.05, "r²SCAN+rVV10": -6.88, "rev-vdW-DF2": -6.79, "r²SCAN+rVV10 with spin–orbit coupling": -6.88}, "above_the_valence_band_eV": {"HSE06": 0.01, "screened hybrid": 0.45, "r²SCAN+rVV10": -0.17, "rev-vdW-DF2": -0.27, "r²SCAN+rVV10 with spin–orbit coupling": -0.24}, "below_the_conduction_band_eV": {"HSE06": 2.18, "screened hybrid": 2.61, "r²SCAN+rVV10": 1.8, "rev-vdW-DF2": 1.49, "r²SCAN+rVV10 with spin–orbit coupling": 1.8}, "notes_on_the_results": {"caution": ["In HSE06 the charge +1 is never the lowest (negative U)."]}}, {"transition": "(0/-1)", "from_the_vacuum_eV": {"HSE06": -5.13, "screened hybrid": -5.29, "r²SCAN+rVV10": -5.34, "rev-vdW-DF2": -5.38, "r²SCAN+rVV10 with spin–orbit coupling": -5.33}, "above_the_valence_band_eV": {"HSE06": 1.93, "screened hybrid": 2.21, "r²SCAN+rVV10": 1.37, "rev-vdW-DF2": 1.14, "r²SCAN+rVV10 with spin–orbit coupling": 1.31}, "below_the_conduction_band_eV": {"HSE06": 0.26, "screened hybrid": 0.85, "r²SCAN+rVV10": 0.25, "rev-vdW-DF2": 0.08, "r²SCAN+rVV10 with spin–orbit coupling": 0.26}, "notes_on_the_results": {"caution": ["In HSE06 the charge -1 is never the lowest (negative U)."]}}, {"transition": "(-1/-2)", "from_the_vacuum_eV": {"HSE06": -5.69, "screened hybrid": -5.73, "r²SCAN+rVV10": -5.65, "rev-vdW-DF2": -5.65, "r²SCAN+rVV10 with spin–orbit coupling": -5.65}, "above_the_valence_band_eV": {"HSE06": 1.37, "screened hybrid": 1.76, "r²SCAN+rVV10": 1.06, "rev-vdW-DF2": 0.87, "r²SCAN+rVV10 with spin–orbit coupling": 0.99}, "below_the_conduction_band_eV": {"HSE06": 0.82, "screened hybrid": 1.29, "r²SCAN+rVV10": 0.56, "rev-vdW-DF2": 0.36, "r²SCAN+rVV10 with spin–orbit coupling": 0.57}, "notes_on_the_results": {"caution": ["In HSE06 the charge -1 is never the lowest (negative U)."]}}, {"transition": "(+2/0)", "caution": "Some of these results are doubtful; see the notes after them.", "from_the_vacuum_eV": {"HSE06": -6.77, "screened hybrid": -6.85, "r²SCAN+rVV10": -6.82, "rev-vdW-DF2": -6.78, "r²SCAN+rVV10 with spin–orbit coupling": -6.82}, "above_the_valence_band_eV": {"HSE06": 0.29, "screened hybrid": 0.65, "r²SCAN+rVV10": -0.11, "rev-vdW-DF2": -0.26, "r²SCAN+rVV10 with spin–orbit coupling": -0.18}, "below_the_conduction_band_eV": {"HSE06": 1.89, "screened hybrid": 2.41, "r²SCAN+rVV10": 1.73, "rev-vdW-DF2": 1.48, "r²SCAN+rVV10 with spin–orbit coupling": 1.74}, "notes_on_the_results": {"caution": ["At the charge +2 the same atoms were 0.2 eV lower as another defect, in r²SCAN+rVV10's rough search, which isn't counted."]}}, {"transition": "(0/-2)", "from_the_vacuum_eV": {"HSE06": -5.41, "screened hybrid": -5.51, "r²SCAN+rVV10": -5.49, "rev-vdW-DF2": -5.52, "r²SCAN+rVV10 with spin–orbit coupling": -5.49}, "above_the_valence_band_eV": {"HSE06": 1.65, "screened hybrid": 1.98, "r²SCAN+rVV10": 1.22, "rev-vdW-DF2": 1.0, "r²SCAN+rVV10 with spin–orbit coupling": 1.15}, "below_the_conduction_band_eV": {"HSE06": 0.54, "screened hybrid": 1.07, "r²SCAN+rVV10": 0.41, "rev-vdW-DF2": 0.22, "r²SCAN+rVV10 with spin–orbit coupling": 0.41}}], "agreement_of_the_methods": "HSE06, r²SCAN+rVV10 and rev-vdW-DF2 agree on the sign of the formation energy from the elements, and span 0.75 eV, or 9% of the largest. HSE06, screened hybrid, r²SCAN+rVV10 and rev-vdW-DF2 agree on its charge at mid-gap. From the vacuum, the 4 functionals' (+2/+1) levels span 0.28 eV, or 13% of HSE06's gap. From the vacuum, the 4 functionals' (+1/0) levels span 0.26 eV, or 12% of HSE06's gap. From the vacuum, the 4 functionals' (0/-1) levels span 0.25 eV, or 11% of HSE06's gap. From the vacuum, the 4 functionals' (-1/-2) levels span 0.08 eV, or 4% of HSE06's gap. From the vacuum, the 4 functionals' (+2/0) levels span 0.08 eV, or 4% of HSE06's gap. From the vacuum, the 4 functionals' (0/-2) levels span 0.11 eV, or 5% of HSE06's gap.", "states": [{"charge": 2, "method": "HSE06", "net_spin_μB": 0, "structure": "One S lies 0.25 Å along the normal and 1.20 Å sideways from a site of Hf, with 2 S at 2.07 and 2.09 Å and 2 Hf at 2.85 and 3.05 Å. From it, that site's other neighbours are 3 S at 3.04 (×2) and 3.60 Å. A site of S is empty, and around it Hf–Hf is 3.91 Å, against 3.65 Å in the perfect sheet. Those two sites are 2.55 Å apart. Of the host's atoms, these have drawn together: S–S from 3.56 to 2.12 Å. The sheet bends by 0.4 Å across the cell.", "Bader_charges_e": ["S -0.17"], "one_electron_levels_in_the_gap_eV": {"HSE06": [], "r²SCAN+rVV10 with spin–orbit coupling": []}, "charge_correction_eV": 1.89, "nearest_atoms": ["S 0.09 -0.09 0.33", "S -0.30 2.91 0.70", "S -1.43 2.21 -0.95", "S 1.77 0.03 1.54", "S -1.52 -0.05 1.66", "Hf 1.92 -2.28 0.42", "S 1.94 2.12 -1.82", "Hf -1.99 -2.31 0.53", "S -3.43 -1.02 -1.10", "S 3.40 -1.19 -1.32", "S 0.00 -3.26 1.76", "S -1.82 -4.11 -1.15", "S 1.71 -4.14 -1.20", "Hf 1.77 4.18 -0.55", "Hf 3.56 1.17 -0.33", "Hf -3.67 1.19 0.19"], "next_states_found": [{"higher_by_eV": {"HSE06": 0.66}, "net_spin_μB": 0, "structure": "One S lies 0.81 Å inwards and 0.80 Å sideways from a site of S, with 2 S at 2.04 and 2.21 Å and 2 Hf at 2.97 and 3.06 Å. One S lies 0.81 Å inwards and 0.80 Å sideways from a site of S, with 2 S at 2.04 and 2.21 Å and 2 Hf at 2.97 and 3.07 Å. A site of Hf is empty, and around it S–S is 3.02, 3.64 (×2) and 3.84 (×2) Å, against 3.56 and 3.65 Å in the perfect sheet. The sheet bends by 0.7 Å across the cell."}]}, {"charge": 1, "method": "HSE06", "net_spin_μB": 1, "structure": "A site of Hf is empty, and around it S–S is 2.06 (×2), 3.00 (×2), 3.61 (×4) and 3.67 (×4) Å, against 3.56 and 3.65 Å in the perfect sheet. Of the host's atoms, these have drawn together: S–S from 3.56 to 2.06 Å (×2). The sheet bends by 0.6 Å across the cell.", "largest_moments_μB": ["S 0.17", "S 0.17", "S 0.16", "S 0.16", "Hf 0.05", "Hf 0.05"], "one_electron_levels_in_the_gap_eV": {"HSE06": ["0.64: down, empty, 86% on S, 14% on Hf"], "r²SCAN+rVV10 with spin–orbit coupling": ["0.10: empty"]}, "charge_correction_eV": 0.47, "nearest_atoms": ["S 1.37 0.94 -0.73", "S -0.13 -1.66 -0.74", "S -1.37 -0.94 0.74", "S 0.13 1.66 0.75", "S -2.02 1.17 -2.12", "S 2.02 -1.17 2.12", "Hf -1.84 3.08 -0.66", "Hf 1.84 -3.08 0.66", "Hf -3.59 0.06 -0.66", "Hf 3.59 -0.06 0.67", "Hf 1.95 3.38 0.00", "Hf -1.95 -3.38 0.00"], "next_states_found": [{"higher_by_eV": {"HSE06": 0.07}, "net_spin_μB": 1, "structure": "One S lies 1.08 Å inwards and 0.63 Å sideways from a site of S, with 1 S at 2.08 Å and 2 Hf at 2.59 and 2.79 Å. A site of Hf is empty, and around it S–S is 2.11, 3.39, 3.49, 3.54, 3.56, 3.59, 3.63 and 3.79 Å, against 3.56 and 3.65 Å in the perfect sheet. Those two sites are 2.55 Å apart. Of the host's atoms, these have drawn together: S–S from 3.56 to 2.11 Å. The sheet bends by 0.4 Å across the cell."}, {"higher_by_eV": {"HSE06": 0.14}, "net_spin_μB": 1, "structure": "One S lies 0.19 Å along the normal and 0.96 Å sideways from a site of Hf, with 2 S at 2.09 Å and 2 Hf at 3.08 Å. From it, that site's other neighbours are 3 S at 3.24 (×2) and 3.41 Å. A site of S is empty, and around it Hf–Hf is 3.96 Å, against 3.65 Å in the perfect sheet. Those two sites are 2.55 Å apart. The sheet bends by 0.3 Å across the cell."}]}, {"charge": 0, "method": "HSE06", "net_spin_μB": 0, "structure": "A site of Hf is empty, and around it S–S is 2.11 (×2), 3.25 (×2), 3.63 (×4) and 3.66 (×4) Å, against 3.56 and 3.65 Å in the perfect sheet. Of the host's atoms, these have drawn together: S–S from 3.56 to 2.11 Å (×2). The sheet bends by 0.6 Å across the cell.", "one_electron_levels_in_the_gap_eV": {"HSE06": [], "r²SCAN+rVV10 with spin–orbit coupling": []}, "nearest_atoms": ["S -1.43 -1.05 0.77", "S 1.43 1.05 -0.78", "S 0.19 1.77 0.78", "S -0.19 -1.77 -0.78", "S 1.99 -1.15 2.06", "S -1.99 1.15 -2.06", "Hf 3.54 -0.01 0.61", "Hf -1.78 3.06 -0.61", "Hf 1.78 -3.06 0.61", "Hf -3.54 0.01 -0.61", "Hf 1.95 3.39 0.00", "Hf -1.96 -3.39 0.00"], "next_states_found": [{"higher_by_eV": {"HSE06": 1.58}, "net_spin_μB": 2, "structure": "A site of Hf is empty, and around it S–S is 2.10, 3.43, 3.46 (×3), 3.49 (×3), 3.71, 3.75 and 3.85 (×2) Å, against 3.56 and 3.65 Å in the perfect sheet. Of the host's atoms, these have drawn together: S–S from 3.56 to 2.10 Å. The sheet bends by 0.4 Å across the cell."}]}, {"charge": -1, "method": "HSE06", "net_spin_μB": 1, "structure": "A site of Hf is empty, and around it S–S is 2.10, 3.17, 3.41 (×2), 3.56 (×2), 3.59 (×2), 3.77 (×2) and 3.90 (×2) Å, against 3.56 and 3.65 Å in the perfect sheet. Of the host's atoms, these have drawn together: S–S from 3.56 to 2.10 Å. The sheet bends by 0.5 Å across the cell.", "largest_moments_μB": ["S 0.44", "S 0.43"], "one_electron_levels_in_the_gap_eV": {"HSE06": ["1.43: down, empty, 88% on S, 12% on Hf"], "r²SCAN+rVV10 with spin–orbit coupling": ["0.62: empty"]}, "charge_correction_eV": 0.48, "nearest_atoms": ["S 1.38 1.01 -0.79", "S 0.18 1.70 0.79", "S -1.84 -1.02 1.15", "S 0.04 -2.10 -1.16", "S 1.98 -1.18 1.95", "S -2.01 1.12 -1.95", "Hf -3.53 -0.01 -0.43", "Hf 1.76 -3.06 0.43", "Hf 3.54 -0.04 0.53", "Hf -1.81 3.05 -0.54", "Hf -1.83 -3.16 0.00", "Hf 1.93 3.34 0.00"], "next_states_found": [{"higher_by_eV": {"HSE06": 0.27}, "net_spin_μB": 1, "structure": "One S lies 0.28 Å along the normal and 1.36 Å sideways from a site of Hf, with 1 S at 2.08 Å and 2 Hf at 2.62 and 2.88 Å. From it, that site's other neighbours are 4 S at 2.91, 3.37, 3.50 and 3.93 Å. A site of S is empty, and around it Hf–Hf is 3.83 Å, against 3.65 Å in the perfect sheet. Those two sites are 2.55 Å apart. The sheet bends by 0.2 Å across the cell."}]}, {"charge": -2, "method": "HSE06", "net_spin_μB": 0, "structure": "A site of Hf is empty, and around it S–S is 2.10, 3.52 (×2), 3.56 (×2), 3.58 (×2), 3.66, 3.87 (×2) and 4.01 (×2) Å, against 3.56 and 3.65 Å in the perfect sheet. Of the host's atoms, these have drawn together: S–S from 3.56 to 2.10 Å. The sheet bends by 0.3 Å across the cell.", "one_electron_levels_in_the_gap_eV": {"HSE06": ["0.33: filled, 91% on S, 9% on Hf"], "r²SCAN+rVV10 with spin–orbit coupling": ["0.28 (×2): filled"]}, "charge_correction_eV": 1.93, "nearest_atoms": ["S 0.20 1.69 0.81", "S 1.36 1.02 -0.81", "S -2.01 -1.08 1.38", "S 0.07 -2.28 -1.38", "S 1.97 -1.23 1.82", "S -2.05 1.09 -1.82", "Hf -1.76 -3.04 0.00", "Hf 1.72 -3.07 0.17", "Hf -3.52 -0.04 -0.18", "Hf -1.82 3.02 -0.47", "Hf 3.52 -0.07 0.46", "Hf 1.92 3.33 0.00"]}], "lowest_neutral_shapes_of_the_search": [{"method": "r²SCAN+rVV10, roughly, in the small cell", "above_the_lowest_eV": 0.0, "net_spin_μB": 0, "structure": "A site of Hf is empty, and around it S–S is 2.13 (×2), 3.19 (×2), 3.59 (×4) and 3.63 (×4) Å, against 3.56 and 3.63 Å in the perfect sheet. Of the host's atoms, these have drawn together: S–S from 3.56 to 2.13 Å (×2). The sheet bends by 0.3 Å across the cell."}, {"method": "r²SCAN+rVV10, roughly, in the small cell", "above_the_lowest_eV": 0.2, "net_spin_μB": 0, "structure": "One S lies 0.12 Å along the normal and 0.89 Å sideways from a site of Hf, with 2 S at 2.11 Å and 2 Hf at 3.05 and 3.11 Å. From it, that site's other neighbours are 3 S at 3.22, 3.27 and 3.36 Å. A site of S is empty, and around it Hf–Hf is 3.91 Å, against 3.63 Å in the perfect sheet. Those two sites are 2.54 Å apart."}, {"method": "r²SCAN+rVV10, roughly, in the small cell", "above_the_lowest_eV": 0.71, "net_spin_μB": 0, "structure": "A site of Hf is empty, and around it S–S is 2.12 (×2), 3.09 (×2), 3.23, 3.35 (×2), 3.52, 3.56, 3.75 (×2) and 4.02 Å, against 3.56 and 3.63 Å in the perfect sheet. Of the host's atoms, these have drawn together: S–S from 3.56 to 2.12 Å and S–S from 3.56 to 2.13 Å. The sheet bends by 0.2 Å across the cell."}, {"method": "r²SCAN+rVV10, roughly, in the small cell", "above_the_lowest_eV": 0.97, "net_spin_μB": 0, "structure": "One S lies 0.83 Å inwards and 0.69 Å sideways from a site of S, with 1 S at 2.09 Å and 2 Hf at 2.60 and 2.84 Å. One S lies 0.41 Å inwards and 1.17 Å sideways from a site of S, with 2 S at 2.09 and 2.15 Å and 1 Hf at 3.08 Å. From it, that site's other neighbours are 1 Hf at 3.39 Å. A site of Hf is empty, and around it S–S is 3.48, 3.64, 3.80, 3.91 and 4.17 Å, against 3.56 and 3.63 Å in the perfect sheet. The sheet bends by 0.3 Å across the cell."}], "run_times": ["r²SCAN+rVV10 single point in our DFT code (36 atoms): 14 s on 4 vCPUs (AMD EPYC).", "r²SCAN+rVV10 rough relaxations of the search, up to eight in turn, in our DFT code, 18 runs (35 atoms): 32 to 457 s each on 4 vCPUs (AMD EPYC, Intel Xeon).", "relaxations with a learned potential, and not DFT (35 atoms): 23 s on one shared H100.", "relaxations with the learned potential PET-MAD, and not DFT (35 atoms): 61 s on 16 vCPUs (AMD EPYC).", "r²SCAN+rVV10 single point in our DFT code, 7 runs (107 to 108 atoms): 43 to 100 s each on 16 vCPUs (AMD EPYC).", "r²SCAN+rVV10 relaxation in our DFT code, 12 runs (107 atoms): 76 to 304 s each on 16 vCPUs (AMD EPYC).", "HSE06 single point in our DFT code (108 atoms): 17 s on one H200.", "HSE06 relaxation in our DFT code, 16 runs (107 atoms): 11 to 36 s each on one H200.", "HSE06 relaxation in our DFT code (107 atoms): 31 s on one H100.", "HSE06 search for a lower electronic state in our DFT code, 5 runs (107 atoms): 32 to 41 s each on one H200.", "r²SCAN+rVV10 search for a lower electronic state in our DFT code, 5 runs (107 atoms): 127 to 296 s each on 16 vCPUs (AMD EPYC).", "screened hybrid single point in our DFT code (108 atoms): 38 s on one H200.", "screened hybrid single point with a search for a lower electronic state in our DFT code, 4 runs (107 atoms): 39 to 87 s each on one H200.", "rev-vdW-DF2 single point in our DFT code (108 atoms): 30 s on 16 vCPUs (AMD EPYC).", "rev-vdW-DF2 relaxation with a search for a lower electronic state in our DFT code, 5 runs (107 atoms): 54 to 160 s each on 16 vCPUs (AMD EPYC).", "r²SCAN+rVV10 spin–orbit single point in our DFT code (108 atoms): 22 s on one H100.", "r²SCAN+rVV10 spin–orbit single point with a search for a lower electronic state in our DFT code, 4 runs (107 atoms): 18 to 29 s each on one H200.", "HSE06 search for a lower electronic state in our DFT code (107 atoms): 2,308 s on 16 vCPUs (Intel Xeon).", "screened hybrid single point with a search for a lower electronic state in our DFT code (107 atoms): 109 s on one H100.", "r²SCAN+rVV10 spin–orbit single point with a search for a lower electronic state in our DFT code (107 atoms): 24 s on one H100."]}